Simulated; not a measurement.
{"formula": "C16H16N2O2", "space_group": "P-1", "property": "electric field gradients and quadrupole couplings", "method": {"name": "r²SCAN+rVV10", "program": "dft", "known_error": "In our tests on 74 crystals, 83 quadrupole couplings of various elements lay typically 10% from the measured ones, and within 25% four times in five, though small ones can be far off."}, "notes": ["The gradients are for atoms at rest. Vzz is the tensor's principal value of largest size. A coupling is the size of eQVzz/h, for the isotope's tabulated quadrupole moment Q (Stone, IAEA, INDC(NDS)-0833, 2021). A site's number counts its element's sites in the structure's order.", "Our tests had no ²H, and no ¹⁴N in a molecule. Where water or a CH₃, NH₃ or NH₄ group turns, a measured coupling is an average, and can be far smaller.", "The remaining notes are on the crystal's structure and ground state.", "In a crystal of molecules, the gap in r²SCAN+rVV10 was typically 35 to 45% narrower than by G₀W₀ in our tests."], "values": {"sites": {"C1": {"Vzz_1e21_V_per_m2": 0.67, "asymmetry": 0.09}, "C2": {"Vzz_1e21_V_per_m2": 2.84, "asymmetry": 0.3}, "C3": {"Vzz_1e21_V_per_m2": 2.97, "asymmetry": 0.48}, "C4": {"Vzz_1e21_V_per_m2": -3.01, "asymmetry": 0.12}, "C5": {"Vzz_1e21_V_per_m2": 2.7, "asymmetry": 0.31}, "C6": {"Vzz_1e21_V_per_m2": 2.69, "asymmetry": 0.18}, "C7": {"Vzz_1e21_V_per_m2": 2.76, "asymmetry": 0.13}, "C8": {"Vzz_1e21_V_per_m2": 2.51, "asymmetry": 0.27}, "H1": {"Vzz_1e21_V_per_m2": 2.83, "asymmetry": 0.03, "isotope": "2H", "quadrupole_coupling_size_MHz": 0.195, "highest_NQR_line_MHz": 0.148}, "H2": {"Vzz_1e21_V_per_m2": 2.74, "asymmetry": 0.02, "isotope": "2H", "quadrupole_coupling_size_MHz": 0.19, "highest_NQR_line_MHz": 0.143}, "H3": {"Vzz_1e21_V_per_m2": 2.8, "asymmetry": 0.04, "isotope": "2H", "quadrupole_coupling_size_MHz": 0.193, "highest_NQR_line_MHz": 0.147}, "H4": {"Vzz_1e21_V_per_m2": 3.26, "asymmetry": 0.17, "isotope": "2H", "quadrupole_coupling_size_MHz": 0.225, "highest_NQR_line_MHz": 0.178}, "H5": {"Vzz_1e21_V_per_m2": 2.89, "asymmetry": 0.05, "isotope": "2H", "quadrupole_coupling_size_MHz": 0.2, "highest_NQR_line_MHz": 0.153}, "H6": {"Vzz_1e21_V_per_m2": 2.89, "asymmetry": 0.06, "isotope": "2H", "quadrupole_coupling_size_MHz": 0.2, "highest_NQR_line_MHz": 0.153}, "H7": {"Vzz_1e21_V_per_m2": 2.89, "asymmetry": 0.06, "isotope": "2H", "quadrupole_coupling_size_MHz": 0.199, "highest_NQR_line_MHz": 0.153}, "H8": {"Vzz_1e21_V_per_m2": 2.88, "asymmetry": 0.09, "isotope": "2H", "quadrupole_coupling_size_MHz": 0.199, "highest_NQR_line_MHz": 0.153}, "O": {"Vzz_1e21_V_per_m2": -14.6, "asymmetry": 0.28, "isotope": "17O", "quadrupole_coupling_size_MHz": 9.03, "highest_NQR_line_MHz": 2.67}, "N": {"Vzz_1e21_V_per_m2": -6.24, "asymmetry": 0.39, "Vzz_axis": "at 89° to the line to its nearest atom, an H", "isotope": "14N", "quadrupole_coupling_size_MHz": 3.08, "highest_NQR_line_MHz": 2.61}}}, "structure": {"cell": {"a": 5.411, "b": 6.603, "c": 9.652, "alpha": 103.08, "beta": 96.65, "gamma": 106.79}, "sites": [["C", "2i", 0.0414, 0.1858, 0.4043], ["C", "2i", 0.058, 0.3589, 0.3254], ["C", "2i", 0.0602, 0.0846, 0.96], ["C", "2i", 0.0893, 0.6843, 0.1772], ["C", "2i", 0.154, 0.4695, 0.8289], ["C", "2i", 0.1661, 0.6289, 0.7551], ["C", "2i", 0.2987, 0.5148, 0.3303], ["C", "2i", 0.3153, 0.6758, 0.2581], ["H", "2i", 0.1076, 0.9697, 0.6571], ["H", "2i", 0.012, 0.7654, 0.4901], ["H", "2i", 0.229, 0.1556, 0.4233], ["H", "2i", 0.3059, 0.907, 0.08], ["H", "2i", 0.3303, 0.4692, 0.8938], ["H", "2i", 0.3559, 0.7503, 0.764], ["H", "2i", 0.478, 0.5084, 0.3891], ["H", "2i", 0.5045, 0.7918, 0.2599], ["O", "2i", 0.2955, 0.1395, 0.9541], ["N", "2i", 0.1229, 0.8441, 0.1005]], "relaxed_in": "r²SCAN+rVV10", "starting_structure": "a measured one from the Crystallography Open Database"}, "ground_state": {"method": "r²SCAN+rVV10", "program": "dft", "energy_above_hull_meV_per_atom": 144, "magnetic_order": "none"}, "notes_on_the_results": {"notes": ["By Löwdin's projections, N's p orbital along the axis of Vzz holds 1.55 electrons, and the two across it 1.25 each on average. These counts move charge from anions to cations, so they compare only between sites with like neighbours, and to about 0.03 electron. In our tests such counts followed large changes of a gradient, but not always those of about 10%.", "The remaining notes are on the crystal's structure and ground state.", "Its volume ends 8% smaller than in the measured structure from which it began. The calculation leaves out thermal and zero-point expansion."]}, "run_times": {"this_property": ["r²SCAN+rVV10 single point with electric field gradients (36 atoms, 140 k-points): 13 s on 16 vCPUs (AMD EPYC).", "r²SCAN+rVV10 single point (36 atoms, 140 k-points): 12 s on 16 vCPUs (AMD EPYC).", "Together these used 6.7 vCPU-minutes."]}}